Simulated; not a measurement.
{"step": "cyclo[CH(SiI2)CHCHCHCH]* → cyclo[CH(SiI)CHCHCHCH]* + I*", "face": "hexagonal MoSi₂(10-11)", "about": "Part of a network of reactions for the thermal atomic layer deposition of MoSi2 on itself. The slab was cut from the crystal at rev-vdW-DF2's lattice (a = 4.612, c = 6.600 Å), and is 6.8 Å thick, with its lowest 45% of atoms held and Si outermost. In rev-vdW-DF2 it had the lowest surface energy, by only 0.7%, of 24 endings of 6 low-index faces that aren't polar, each in its smallest cell, at chemical potentials midway between those of the film's equilibria with its two neighbouring solids. In rev-vdW-DF2's tests of this slab with Cl, CO and an adatom, a finer k-mesh than the energies' moved an energy of adsorption by up to 0.02 eV (1.5%), a wider cell (where the site was the same) by 0.02 eV (1.3%), and more held layers by 0.03 eV (2.0%), where the percentages are of those energies' mean size. The solid MoSi2 of a cycle's reactions is the usual form, against which this one's static energy is +0.028 eV an atom in rev-vdW-DF2. The film is taken to be this form of the crystal, though it may grow in another, or be amorphous.", "method": "Plane-wave PAW DFT in our DFT code. rev-vdW-DF2 made the structures and vibrations, from starts that learned potentials proposed, and r²SCAN+rVV10, optB88-vdW and RPBE are single points on those structures. optB88-vdW is close kin to rev-vdW-DF2, so their agreement shows little, and RPBE has no dispersion, so it binds large fragments too weakly. A star marks what is adsorbed. Each fragment is alone in its cell on a clean face, where a film that grows is crowded and rough. Energies are electronic, with no zero-point energy unless they say so. The slab is Mo18Si42, with its lowest 27 atoms held, in a cell of 1.07 nm² by 25 Å, with a dipole correction. Its k-mesh is 2×2 shifted for structures and 3×3 for energies, which are extrapolated from a Gaussian smearing of 0.2 eV. Each energy had a search for lower electronic states. rev-vdW-DF2's also tested for a magnet, and the other methods have spin only where it found one. Wavenumbers are with the slab held still, so by the reduced mass the stretch of a bond to one of its atoms is too low, by up to about half where that atom is much the lighter. Reactants and products are each at their lowest found, and apart, from runs that aren't among those timed here. Atoms count as bonded within 1.22 times the sum of their covalent radii plus 0.1 Å, and hollows of different stacking aren't told apart.", "search": "The learned potential PET-MAD began 18 scans and 40 guesses with the bonds half made, and refined the lowest, which it also tried at 24 other places. Another learned potential climbed from 32 copies of the lowest tops. A second search began from a low pose of cyclo[CH(SiI2)CHCHCHCH]* that DFT had relaxed. DFT tried 4 of the lowest paths, and a lower one may exist. Moves between sites and conformers are taken to be faster than the step. One calculator jumped between all these structures, which is the likely cause of any warning on its trajectory's energy.", "known_errors": ["Against 15 barriers of small molecules on Ru, Rh, Ir and NiAl, derived from measurements (three are those of functionals that match molecular beams, one of them RPBE), the mean absolute error was 0.41 eV (46% of the mean size) in rev-vdW-DF2, 0.50 (55%) in r²SCAN+rVV10, 0.35 (39%) in optB88-vdW and 0.16 (18%) in RPBE. On average rev-vdW-DF2 put the 7 from the gas 0.56 eV (77%) too low, the 5 splittings on the surface 0.29 eV (31%) too low and the 3 recombinations 0.28 eV (22%) too high. In rev-vdW-DF2, 29 differences between them of over 0.2 eV (0.87 on average) were 58% off, and 86% had the right sign. So rev-vdW-DF2 missed our pass mark (0.2 eV and 25%, with differences under 50% off and 85% right in sign). RPBE met it. Trends between faces are barely tested. No measured case had a halogen, a precursor or a large ligand, or was on Mo or a silicide.", "A random 162 steps were searched again on PET-MAD alone, about three times as hard and from another seed. In rev-vdW-DF2 its top was over 0.1 eV lower (about 14% of a typical barrier) in 24, and that much higher in 11. Only 10 of the lower ones were converged saddles that lead to the products, and those were at most 0.5 eV lower.", "As a test of the program alone, VASP made r²SCAN+rVV10 single points on the same structures for 1099 steps of smaller fragments without spin. Its barriers differed from our DFT code's by a mean 0.004 eV (0.6% of their mean size), and by at most 0.03."], "outcome": "The top is a saddle that was converged on DFT's forces, with a negative curvature along its mode. DFT relaxations from its two sides gave the structures before and after it. Those could stop at 0.05 eV/Å, so either may be a shelf and no true minimum.", "top_above_the_reactants_eV": {"rev-vdW-DF2": 0.15, "r²SCAN+rVV10": 0.33, "optB88-vdW": 0.13, "RPBE": 0.11, "range": "0.22 eV, 122% of their mean size (0.20 eV without RPBE)"}, "reaction_energy_eV": {"rev-vdW-DF2": -1.09, "r²SCAN+rVV10": -1.14, "optB88-vdW": -1.01, "RPBE": -1.17, "range": "0.16 eV, 15% of their mean size (0.13 eV without RPBE)", "signs": "agree"}, "rates": {"about": "By transition-state theory, at kT/h over the highest in free energy of the top and the two sides, with no tunnelling, diffusion or count of equivalent paths. Where two fragments meet, a constant is per site, and is to be multiplied by both coverages. The adsorbate's atoms vibrate harmonically on a rigid slab, with imaginary modes and those under 50 cm⁻¹ raised to that, which understates the entropy of what is loosely bound.", "°C": [200, 300, 400], "forward": {"rev-vdW-DF2_zero_point_change_to_the_top_eV": -0.01, "rev-vdW-DF2_prefactor_over_the_top_at_300_°C_per_s": "2.8e+12", "log10_rate_constant_per_s": {"rev-vdW-DF2": [11.0, 11.2, 11.4], "r²SCAN+rVV10": [9.0, 9.6, 10.0], "optB88-vdW": [11.1, 11.4, 11.5], "RPBE": [11.3, 11.5, 11.7], "range": [2.3, 1.9, 1.7], "range_without_RPBE": [2.1, 1.8, 1.5]}}, "backward": {"rev-vdW-DF2_zero_point_change_to_the_top_eV": -0.01, "rev-vdW-DF2_prefactor_over_the_top_at_300_°C_per_s": "2.9e+12", "log10_rate_constant_per_s": {"rev-vdW-DF2": [-0.7, 1.6, 3.3], "r²SCAN+rVV10": [-3.2, -0.4, 1.5], "optB88-vdW": [0.3, 2.4, 3.9], "RPBE": [-1.1, 1.2, 2.9], "range": [3.5, 2.8, 2.4], "range_without_RPBE": [3.5, 2.8, 2.4]}}}, "in_rev-vdW-DF2": {"apart": {"cyclo[CH(SiI2)CHCHCHCH]*": "Si to 1 Mo and 2 Si; C to 1 Si (×2)", "I*": "I to 1 Mo and 1 Si", "cyclo[CH(SiI)CHCHCHCH]*": "I to 1 Si; Si to 2 Mo and 3 Si; C to 1 Si (×2)"}, "along_the_path": {"before": {"eV_against_the_top_on_the_structures_mesh": -0.17, "parting_I1–Si2_Å": 2.6, "bonded": "Si to 1 Mo and 2 Si; C to 1 Si (×2)"}, "top": {"eV_against_the_top_on_the_structures_mesh": 0.0, "parting_I1–Si2_Å": 3.29, "bonded": "I to 1 Si; Si to 1 Mo and 2 Si; C to 1 Si (×2)"}, "after": {"eV_against_the_top_on_the_structures_mesh": -0.01, "parting_I1–Si2_Å": 3.65, "bonded": "I to 1 Si; Si to 1 Mo and 2 Si; C to 1 Si (×2)"}}, "at_the_top": {"bonds_to_the_slab_Å": {"I1–Si(s)": [2.7], "Si2–Mo(s)": [2.45], "Si2–Si(s)": [2.64, 2.93], "C6–Si(s)": [2.01], "C12–Si(s)": [2.04]}, "own_bonds_Å": {"Si2–I3": 2.55, "Si2–C4": 1.91, "C4–C6": 1.54, "C6–C8": 1.5, "C8–C10": 1.35, "C4–C12": 1.55, "C10–C12": 1.49}, "bader_charge_e": -1.27, "bader_charges_e": {"I1": -0.38, "Si2": 1.04, "I3": -0.45, "C4": -0.6, "C6": -0.52, "C8": -0.05, "C10": -0.04, "C12": -0.47}, "work_function_eV": {"clean": 5.07, "with_it": 4.85}, "d_band_centre_of_the_bonded_atoms_when_clean_eV": -0.1, "largest_move_of_a_slab_atom_Å": 0.35, "wavenumbers_cm-1": "9 34 42 55 80 93 119 129 173 211 256 322 331 357 423 576 666 739 762 770 870 898 917 959 999 1004 1036 1069 1081 1148 1201 1225 1299 1544 2931 2964 3020 3089 3112", "structure_Å": "I1 0.00 0.00 2.09; Si2 -0.16 3.17 1.21; I3 -1.69 4.23 2.96; C4 1.46 3.50 2.17; H5 1.34 3.27 3.24; C6 2.74 2.85 1.61; H7 2.91 1.84 2.02; C8 3.79 3.85 1.95; H9 4.85 3.61 2.01; C10 3.24 5.07 2.14; H11 3.78 6.00 2.33; C12 1.76 5.01 1.99; H13 1.17 5.68 2.61; Si(s) -0.46 -0.73 -0.47; Mo(s) 0.17 3.32 -1.21; Si(s) 1.26 5.45 0.06; Si(s) -2.15 1.89 0.04; Si(s) 2.55 2.59 -0.37"}}, "doubts": ["Some of these results are doubtful; see the notes after them."], "notes_on_the_results": {"doubts": ["cyclo[CH(SiI2)CHCHCHCH]* moves an atom of the slab by 0.85 Å, so it doesn't simply lie on the face as that was cut.", "I* moves an atom of the slab by 0.85 Å, so it doesn't simply lie on the face as that was cut.", "On a rigid slab the saddle has no imaginary mode, so its lowest one is left out of the rates."]}, "run_times": ["a search for a fragment's poses with the learned potential PET-MAD (73 atoms): 889 s on 16 vCPUs (Intel Xeon).", "a search for a step's saddles with the learned potential PET-MAD, 2 runs (73 atoms): 520 to 797 s each on 16 vCPUs (Intel Xeon).", "rev-vdW-DF2 search for a saddle and its ends in our DFT code, with the learned potential PET-MAD choosing the steps, 3 runs (73 atoms): 304 to 605 s each on 16 vCPUs (AMD EPYC, Intel Xeon).", "rev-vdW-DF2 relaxation of a slab in our DFT code (60 atoms): 35 s on 16 vCPUs (Intel Xeon).", "rev-vdW-DF2 single point on a slab in our DFT code, with a search for lower electronic states, 3 runs (60 to 73 atoms): 21 to 204 s each on 16 vCPUs (AMD EPYC, Intel Xeon).", "r²SCAN+rVV10 single point on a slab in our DFT code, with a search for lower electronic states, 2 runs (60 to 73 atoms): 94 to 106 s each on 16 vCPUs (Intel Xeon).", "optB88-vdW single point on a slab in our DFT code, with a search for lower electronic states, 2 runs (60 to 73 atoms): 38 to 58 s each on 16 vCPUs (Intel Xeon).", "RPBE single point on a slab in our DFT code, with a search for lower electronic states, 2 runs (60 to 73 atoms): 26 to 33 s each on 16 vCPUs (Intel Xeon).", "searches for saddles and their ends with a learned potential, and not DFT (73 atoms): 20 s on one shared H100.", "rev-vdW-DF2 force constants of an adsorbate by finite differences in our DFT code, 3 runs (73 atoms): 315 to 426 s each on 16 vCPUs (AMD EPYC, Intel Xeon)."]}